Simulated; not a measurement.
{"formula": "Cs3LiTi7O16", "space_group": "P1", "property": "point defect", "of": {"defect": "Cs vacancy", "site": ["Cs", "1a", 0, 0, 0]}, "method": {"name": "r²SCAN supercell at one k-point, searched from several starting structures in PBEsol, corrected for its size, and set against HSE06's band edges", "program": "VASP 6.6.1, with our DFT code for the band edges and the permittivity, and pydefect 0.10.1 for the correction"}, "notes": ["Only the nearest neighbours are listed, so longer bonds may be left out. In such a compound of Ti, HSE06's gap may be too wide as well as too narrow, and the levels' depths err with it. The edges' error also passes into the formation energies of charged states, and of those with a shallow or localised carrier.", "The remaining notes are on the crystal's structure and ground state.", "In a wide-gap oxide of Ti, V, Nb, Ta, Mo or W, the gap in r²SCAN is typically 0 to 15% below the measured edge of absorption, by our tests."], "caution": "The crystal's structure or ground state is in some doubt; see the notes after the results.", "values": {"host_band_gap_eV": 4.56, "stable_charges": [2, -1], "further_charges_may_be_stable": true, "transition_levels": [{"charges": "+2/-1", "above_valence_band_eV": 0.99, "below_conduction_band_eV": 3.57}], "formation_energy_with_fermi_level_at_valence_band_top_eV": {"+2": -0.45, "+1": 0.58, "-1": 2.52}, "formation_energy_with_fermi_level_in_mid_gap_eV": 0.24, "growth_for_these_energies": {"favours_the_defect": "most", "chemical_potentials_from_elements_at_0_K_eV": {"Cs": -2.83}, "in_equilibrium_with": ["O₂ gas at 1000 K and 1 bar", "solid TiO₂ from the Materials Project", "solid Li₂TiO₃ from the Materials Project"]}, "opposite_growth": {"chemical_potentials_from_elements_at_0_K_eV": {"Cs": -0.51}, "in_equilibrium_with": ["solid TiO from the Materials Project", "solid Cs₂Ti₂O₅ (structure by analogy)", "solid LiTiO₂ from the Materials Project"], "adds_to_formation_energy_eV": 2.32}, "unpaired_electrons": {"+2": 1, "-1": 0}}, "structure": {"cell": {"a": 7.06, "b": 7.089, "c": 8.819, "alpha": 103.73, "beta": 89.93, "gamma": 114.7}, "sites": [["Cs", "1a", 0, 0, 0], ["Cs", "1a", 0.311, 0.6888, 1.0077], ["Cs", "1a", 0.6946, 0.318, 1.0157], ["Li", "1a", 0.0445, 0.6405, 0.3747], ["Ti", "1a", -0.0431, 0.3567, 0.6179], ["Ti", "1a", 0.2035, 0.0981, 0.6194], ["Ti", "1a", 0.285, 0.3971, 0.3735], ["Ti", "1a", 0.449, 0.8498, 0.6183], ["Ti", "1a", 0.5464, 0.145, 0.3906], ["Ti", "1a", 0.7107, 0.6037, 0.6191], ["Ti", "1a", 0.803, 0.8811, 0.3741], ["O", "1a", 0.0545, 0.1639, 0.4429], ["O", "1a", 0.1521, 0.4391, 0.2325], ["O", "1a", 0.0967, 0.272, 0.752], ["O", "1a", 0.2063, 0.5736, 0.5653], ["O", "1a", 0.3134, 0.9241, 0.4522], ["O", "1a", 0.3347, 1.0096, 0.7559], ["O", "1a", 0.3989, 0.2137, 0.2563], ["O", "1a", 0.4502, 0.3349, 0.5756], ["O", "1a", 0.5532, 0.6628, 0.4389], ["O", "1a", 0.6023, 0.7772, 0.7509], ["O", "1a", 0.6567, 0.9834, 0.2566], ["O", "1a", 0.6967, 0.0887, 0.5751], ["O", "1a", 0.7976, 0.4111, 0.4523], ["O", "1a", 0.8911, 0.7357, 0.233], ["O", "1a", 0.8667, 0.5418, 0.7556], ["O", "1a", 0.9388, 0.8413, 0.565]], "relaxed_in": "r²SCAN", "starting_structure": "a guess, made by putting other elements into another crystal's structure, and relaxing or resizing it with learned potentials"}, "ground_state": {"method": "r²SCAN", "program": "our DFT code", "energy_above_hull_meV_per_atom": 0, "magnetic_order": "none"}, "notes_on_the_results": {"notes": ["Charges from +3 to −1 were calculated, in a supercell of 81 atoms whose images lie 10.3 Å apart. There, at one mean-value k-point, away from Γ, VASP relaxed 17 defect structures with PBEsol, and then, with r²SCAN, the best at each charge that the defect held. A relaxation stops, often at its first step in the second functional, once it is predicted to gain under 4 meV more in the first or 8 meV in the second, and that gain is counted. One that runs out of steps may have up to 50 meV left. The size correction (after Kumagai and Oba) uses a static permittivity of 9 to 55 by axis. Of three sites it is on the one that is lowest at a charge of −1, by 0.17 and 0.19 eV in PBEsol. Its other charges were started only there, and on another site its levels may differ.", "Aligned by the mean electrostatic potential, HSE06's valence-band top lies 0.68 eV below r²SCAN's, and its conduction-band bottom 0.56 eV above r²SCAN's, whose gap is 3.32 eV with the supercell's settings. Unless it is said below, a deep level stays put while those edges move, so its depth changes by that edge's shift.", "The level (+2/−1) takes more than one electron at once (negative U), and there the charge +1 lies 0.04 eV higher and 0 lies 0.20 eV higher with its hole self-trapped (and its self-interaction taken out).", "At a charge of −1, its 8 nearest O (at first 2.99 to 3.30 Å away) move about 0.05 Å outwards. At a charge of +2, with one unpaired electron and 92% of the atoms' spin on two O, one O atom nearby moves 1.5 Å, and then has 1 O at 1.32 Å.", "The following capture's numbers are only for information, and aren't settled, since one of its two states is never stable. At a charge of 0 the defect can capture an electron from the conduction-band bottom, which frees 3.77 eV. The atoms then move, by 3.1 amu^½ Å in mass-weighted distance, and give 1.39 eV to phonons, so the emission peaks at 2.38 eV. Of that relaxation, 0.38 eV is the correction for the cell's size, mostly for the ions' polarisation beyond it. The motion and its forces are only those within the cell. By the forces that set off that motion, the phonons' mean energy is 67 meV, and so the Huang–Rhys factor is 21. That makes the band 0.72 eV wide at half its height in the cold, and 0.77 eV at 300 K. The two states' parabolas cross 1.0 eV up, which is the classical barrier to capture without light. Any error in HSE06's gap passes into these energies. This capture is at the level (0/−1), 0.79 eV above the valence-band top and 3.77 eV below the conduction-band bottom. That isn't among the levels above, since the state at a charge of 0 misses being stable by 0.20 eV where it comes nearest. In that state the hole traps itself. 76% of its orbital is on one O, with 9% on one Ti nearby. The O's bond to Ti, of 1.71 Å, lengthens by 0.20 Å, its bond to Li, of 2.04 Å, shortens by 0.01 Å, and its 2 bonds to Cs, of 2.85 to 3.04 Å, lengthen by between 0.06 and 0.11 Å.", "With the Fermi level at the valence-band top, the formation energy is 1.73 eV at a charge of 0. By these runs that charge is never stable.", "O₂ is taken as no richer than at 1000 K and 1 bar, and all else is at 0 K. With the Fermi level less than 0.23 eV above the valence-band top, or less than 2.04 eV below the conduction-band bottom, its energy is below zero, so it would form until it had pushed the Fermi level back.", "The remaining notes are on the crystal's structure and ground state.", "The crystal's relaxation moved far from the starting structure."], "on_the_method": {"known_error": "This sort of defect wasn't checked systematically, but donors' levels deeper than 0.1 eV were 0.4 eV from measured ones on average, and anion vacancies' 0.6 eV; formation energies were 0.5 eV off for Schottky and Frenkel pairs, nearly all in halides, and a like calculation of neutral oxygen vacancies was 0.8 eV off."}}, "run_times": {"this_property": ["Our DFT code, r²SCAN single point (27 atoms, 24 k-points): 28 s on 4 vCPUs (Intel Xeon).", "Our DFT code, HSE06 single point with band energies (27 atoms, 18 k-points, bands at 4 k-points): 3.1 min on 16 vCPUs (Intel Xeon).", "Our DFT code, r²SCAN single point with band energies (27 atoms, 48 k-points, bands at 4 k-points): 10 s on 16 vCPUs (AMD EPYC).", "Our DFT code, r²SCAN DFPT Γ-point phonons, permittivity and Born charges with their ground state (27 atoms, 24 k-points, further k-points of its own for the field's response): 76 s on 16 vCPUs (AMD EPYC).", "pydefect, finite-size charge corrections, 28 runs: 2 to 7 s each on 4 vCPUs (AMD EPYC), summing to 1.8 min.", "Its runs, timed or not, include those on the perfect crystal, and any on an element, but not those behind its hull of competing phases."]}}